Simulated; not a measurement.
{"formula": "MgAlO(AsO4)", "space_group": "C2/c", "property": "orbital make-up of the electronic states", "method": {"name": "r²SCAN, with Löwdin's projections of the states", "program": "our DFT code", "known_error": "In our tests on 61 crystals, our DFT code and VASP agreed within 0.05 eV on a centre and 1 point on a share nine times in ten, but another choice of orbitals often changes a share by 10 to 60% of itself, and typically moves a centre by 0.1 eV, or by 0.3 for an early metal's d and 0.7 for a metal's p."}, "notes": ["Our DFT code projects the states on free atoms' orbitals, made orthogonal by Löwdin's method, and our own script averages over energy, so counts and shares are approximate.", "A shell's centre is the mean energy of the middle 80% of its filled states, over all its element's atoms, and its marks are the means around their 10% and 90% points. Its count includes its share of the bonds, so a formally empty shell has one too.", "What a shell has below the lowest energy that is counted, as in the 2s bands of N, O and F, is left out, so its count can be short.", "Energies are from the valence-band top, and states are counted down to −12 eV, or −17 for As 4s. A shell may have gaps between its marks, so its centre is a mean and needn't be a level. Weight in a distant band can pull a mark far out, and the centre too.", "The shares of the highest filled and the lowest empty state are means over any states that are degenerate with them. Those within 0.3 eV can differ, since a flatter band nearby can outweigh that state.", "The remaining notes are on the crystal's structure and ground state.", "The gap in r²SCAN is typically 20 to 30% too narrow, by our tests."], "caution": "Some of these results are doubtful; see the notes after them.", "values": {"filled_shells": {"Al 3p": {"electrons_per_atom": 0.7, "centre_eV": -4.63, "lower_mark_eV": -7.8, "upper_mark_eV": -2.1}, "As 4s": {"electrons_per_atom": 0.5, "centre_eV": -9.77, "lower_mark_eV": -10.0, "upper_mark_eV": -8.2}, "As 4p": {"electrons_per_atom": 1.2, "centre_eV": -5.96, "lower_mark_eV": -7.0, "upper_mark_eV": -3.7}, "O 2p": {"electrons_per_atom": 5.1, "centre_eV": -3.3, "lower_mark_eV": -6.8, "upper_mark_eV": -1.0}}, "shares_within_0.3_eV_of_the_valence_band_top_percent": {"O 2p": 96, "Al 3p": 1, "the rest": 3}, "shares_within_0.3_eV_of_the_conduction_band_bottom_percent": {"As 4s": 23, "O 2p": 18, "As 4p": 1, "Al 3p": 1, "the rest": 57}, "shares_of_the_highest_filled_state_percent": {"O 2p": 98, "the rest": 2}, "shares_of_the_lowest_empty_state_percent": {"As 4s": 22, "O 2p": 15, "As 4p": 1, "the rest": 62}}, "structure": {"cell": {"a": 7.261, "b": 8.125, "c": 6.844, "beta": 117.35}, "sites": [["Mg", "4e", 0, 0.298, 0.25], ["Al", "4a", 0, 0, 0], ["As", "4e", 0, 0.6388, 0.25], ["O", "4e", 0, 0.0611, 0.25], ["O", "8f", 0.0101, 0.2426, 0.5528], ["O", "8f", 0.1939, 0.4988, 0.3536]], "relaxed_in": "r²SCAN", "starting_structure": "a calculated one from the Alexandria database"}, "ground_state": {"method": "r²SCAN", "program": "our DFT code", "energy_above_hull_meV_per_atom": 54, "magnetic_order": "none"}, "notes_on_the_results": {"notes": ["The rest of the states lies in shells that aren't named, such as most elements' outer s, or in no orbital, as between the atoms. At the conduction-band bottom it is so large that the named shells are a poor description. Most metals' empty p shells aren't projected on, so their neighbours' counts and shares take in part of that weight."]}, "run_times": {"this_property": ["Our DFT code, r²SCAN single point with density of states (16 atoms, 100 k-points, 1,089-point k-mesh for the density of states): 24 s on 16 vCPUs (AMD EPYC)."]}}